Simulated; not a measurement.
{"formula": "Ag9InGa2", "space_group": "P4/mmm", "property": "relaxed structure and formation energy", "method": {"name": "r²SCAN", "program": "dft", "known_error": "On alloys and other crystals with few anions or none in our tests, it missed measured formation enthalpies by 0.05 eV per atom and volumes by 1.5% on average. Its competing phases and elements may have used any of our builds. Put on one zero, their energies agreed within 0.13 meV per atom in nine of ten, but about one magnetic run in fifty ended in another state."}, "notes": ["A learned potential took the relaxation's first steps, and DFT finished it. No distortion of lower symmetry was looked for, except any that an order of spins or orbitals brings, so the crystal may be unstable against one.", "The hull is built from a list of measured and predicted phases of these elements, in the same method. Most of those were relaxed by a learned potential and then loosely by DFT, which in a few left the potential's cell as it was.", "In our tests the cohesive energies of 22 transition metals missed by 0.4 eV per atom on average, and a compound carries its elements' errors in proportion.", "The states at the Fermi level are averaged over about 0.1 eV.", "A label such as Ag1 counts that element's sites, in the structure's order.", "The formation energy is relative to fcc Ag, tetragonal In and α-Ga.", "Our list of phases has no other structure of this formula, so none was compared."], "values": {"formation_energy_eV_per_atom": 0.004, "energy_above_hull_meV_per_atom": 32, "cohesive_energy_eV_per_atom": 2.82, "band_gap_eV": 0.0, "states_at_fermi_level_per_eV_per_atom": 0.31, "unenhanced_sommerfeld_coefficient_mJ_per_K2_per_mol_of_atoms": 0.74, "density_g_per_cm3": 9.73, "volume_Å3_per_atom": 17.42, "magnetic_order": "none", "dimensions_of_bonding": 3, "is_polar": false, "nearest_neighbours_Å": {"Ag–Ag": 2.88, "Ag–Ga": 2.88, "Ag–In": 2.9}, "neighbours": {"Ag1": "4 In at 2.90 Å and 8 Ag at 2.98 Å [cuboctahedron]", "Ag2": "8 Ag (4 at 2.88 and 4 at 2.90 Å) and 4 Ga at 2.89 Å [cuboctahedron]", "Ag3": "8 Ag (4 at 2.88 and 4 at 2.89 Å) and 4 Ga at 2.90 Å [cuboctahedron]", "Ag4": "2 Ga at 2.88 Å, 8 Ag (2 at 2.89, 4 at 2.90 and 2 at 2.98 Å) and 2 In at 2.98 Å [cuboctahedron]", "In": "12 Ag (4 at 2.90 and 8 at 2.98 Å) [cuboctahedron]", "Ga": "12 Ag (4 at 2.88, 4 at 2.89 and 4 at 2.90 Å) [cuboctahedron]"}, "lowest_mixture_of_other_formulas": [{"formula": "Ag3Ga", "space_group": "R3", "share_of_atoms": 0.667, "formation_energy_eV_per_atom": -0.014, "structure_is_by_analogy": true}, {"formula": "Ag3In", "space_group": "Pmmn", "share_of_atoms": 0.333, "formation_energy_eV_per_atom": -0.054, "structure_is_by_analogy": true}], "energy_above_that_mixture_meV_per_atom": 32}, "structure": {"cell": {"a": 4.1, "c": 12.434}, "sites": [["Ag", "1a", 0, 0, 0], ["Ag", "2e", 0, 0.5, 0.5], ["Ag", "2g", 0, 0, 0.3373], ["Ag", "4i", 0, 0.5, 0.174], ["In", "1c", 0.5, 0.5, 0], ["Ga", "2h", 0.5, 0.5, 0.3362]], "relaxed_in": "r²SCAN", "before_relaxation": {"source": "a calculated one from the Alexandria database", "space_group": "P4/mmm", "cell": {"a": 4.219, "c": 12.105}, "sites": [["Ag", "1a", 0, 0, 0], ["Ag", "2e", 0, 0.5, 0.5], ["Ag", "2g", 0, 0, 0.3378], ["Ag", "4i", 0, 0.5, 0.1744], ["In", "1c", 0.5, 0.5, 0], ["Ga", "2h", 0.5, 0.5, 0.3357]]}}, "notes_on_the_results": {"notes": ["No lower state came from starting with parallel or opposed spins."]}, "run_times": {"relaxation_and_ground_state": ["The learned potential PET-MAD, first guess at the structure, which DFT may not use (12 atoms): 9 s on 4 vCPUs (AMD EPYC).", "r²SCAN single point, 7 runs (12 atoms): from 16 s (144 k-points, light settings) to 37 s (144 k-points, spin-polarised, light settings) on 4 vCPUs (Intel Xeon), summing to 3.1 min.", "r²SCAN single point, 4 runs (24 atoms, 72 k-points, spin-polarised, light settings): 14 to 27 s each on 16 vCPUs, summing to 77 s.", "r²SCAN relaxation, 2 runs (12 atoms): 8 s (384 k-points, 6 steps) and 34 s (243 k-points, 7 steps) on 16 vCPUs.", "r²SCAN single point with band energies (12 atoms, 200 k-points, bands at 123 k-points): 19 s on 16 vCPUs (Intel Xeon).", "Together these used 50 vCPU-minutes."]}}